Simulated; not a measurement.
{"formula": "PdPt2Sn4", "space_group": "R-3m", "property": "Bader charges", "method": {"name": "r²SCAN, with Bader's analysis of the density", "program": "our DFT code", "known_error": "In our tests on over 100 crystals, our DFT code's and VASP's mean charges of an element differed by 0.01 e in the median, and by about 0.3 e at most, in perchlorates, where our DFT code's match a calculation with all the electrons."}, "notes": ["Sites are numbered by element in the order of the structure's list, and are given only where an element's atoms differ by 0.05 e or more.", "A Bader charge is not an oxidation state: in a salt it's usually smaller, and in an alloy it also counts how the atoms share the space.", "Our own script averages the atoms' charges, and gives any maximum of the density on a bond between two like atoms of a non-metal or metalloid to those atoms.", "Electrons between the atoms, as in an electride, count as an atom's unless the density has a maximum there.", "The values leave out spin–orbit coupling."], "values": {"mean_charges_e": {"Pd": -0.52, "Pt": -1.19, "Sn": 0.73}, "charges_of_unlike_sites_e": {"Sn1": 0.76, "Sn2": 0.69}, "mean_basin_volumes_Å3": {"Pd": 19.8, "Pt": 23.6, "Sn": 20.4}}, "structure": {"cell": {"a": 4.296, "c": 27.89}, "sites": [["Pd", "3a", 0, 0, 0], ["Pt", "6c", 0, 0, 0.0984], ["Sn", "6c", 0, 0, 0.2001], ["Sn", "6c", 0, 0, 0.3808]], "relaxed_in": "r²SCAN", "starting_structure": "a calculated one from the Alexandria database"}, "ground_state": {"method": "r²SCAN", "program": "our DFT code", "energy_above_hull_meV_per_atom": 7, "magnetic_order": "none"}, "run_times": {"this_property": ["Our DFT code, r²SCAN single point with Bader charges (7 atoms, 722 k-points): 23 s on 4 vCPUs (AMD EPYC)."]}}